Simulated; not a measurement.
{"formula": "Ti6Mn5Co", "space_group": "Immm", "property": "electric field gradients and quadrupole couplings", "method": {"name": "r²SCAN", "program": "dft", "known_error": "In our tests on 74 crystals, none a known magnet or with a U, 83 quadrupole couplings lay typically 10% from the measured ones, but small ones can be far off, and in four salts with nearly degenerate d orbitals Fe's Mössbauer splittings were mostly 1.6 to 3 times too large."}, "notes": ["The gradients are for atoms at rest. Vzz is the tensor's principal value of largest size. A coupling is the size of eQVzz/h, for the isotope's tabulated quadrupole moment Q (Stone, IAEA, INDC(NDS)-0833, 2021). A site's number counts its element's sites in the structure's order.", "The gradients are those of the magnetic state, whose order, uneven filling of the orbitals or slight distortion can give a site a gradient or an asymmetry that the structure's symmetry forbids. Where it makes a site's atoms differ, the largest is given. An NQR line leaves out the hyperfine field of that order, which would split it.", "The remaining notes are on the crystal's structure and ground state.", "r²SCAN puts the magnetic metals Cr, Fe and Co too low in energy beside many of their compounds, so one that has been made can seem unstable, most of all where that element is among its competing phases.", "r²SCAN can give a metal moments that are too large, or that the real one lacks, and can choose the wrong order."], "caution": "Some of these results are doubtful; see the notes after them.", "structure": {"cell": {"a": 4.238, "b": 6.037, "c": 12.64}, "sites": [["Ti", "4g", 0, 0.2545, 0], ["Ti", "8l", 0, 0.2477, 0.3322], ["Mn", "2b", 0, 0.5, 0.5], ["Mn", "4i", 0, 0, 0.1632], ["Mn", "4j", 0.5, 0, 0.3315], ["Co", "2c", 0.5, 0.5, 0]], "relaxed_in": "r²SCAN", "starting_structure": "a calculated one from the Alexandria database"}, "values": {"sites": {"Ti1": {"Vzz_1e21_V_per_m2": 0.6, "asymmetry": 0.04, "isotope": "49Ti", "quadrupole_coupling_size_MHz": 3.56, "highest_NQR_line_MHz": 0.763}, "Ti2": {"Vzz_1e21_V_per_m2": -0.28, "asymmetry": 0.92, "isotope": "49Ti", "quadrupole_coupling_size_MHz": 1.65, "highest_NQR_line_MHz": 0.322}, "Mn1": {"Vzz_1e21_V_per_m2": 1.56, "asymmetry": 0.01, "isotope": "55Mn", "quadrupole_coupling_size_MHz": 12.4, "highest_NQR_line_MHz": 3.73}, "Mn2": {"Vzz_1e21_V_per_m2": -0.23, "asymmetry": 0.55, "isotope": "55Mn", "quadrupole_coupling_size_MHz": 1.82, "highest_NQR_line_MHz": 0.519}, "Mn3": {"Vzz_1e21_V_per_m2": -1.01, "asymmetry": 0.0, "isotope": "55Mn", "quadrupole_coupling_size_MHz": 8.03, "highest_NQR_line_MHz": 2.41}, "Co": {"Vzz_1e21_V_per_m2": 0.5, "asymmetry": 0.62, "Vzz_axis": "along b", "isotope": "59Co", "quadrupole_coupling_size_MHz": 5.08, "highest_NQR_line_MHz": 1.04}}}, "ground_state": {"method": "r²SCAN", "program": "dft", "energy_above_hull_meV_per_atom": 13, "magnetic_order": "ferrimagnetic"}, "notes_on_the_results": {"notes": ["By Löwdin's projections, Co's d orbitals hold 7.86 electrons, and dxy + dx²−y² − (dxz + dyz)/2 − dz² is −0.02, with z along the axis of Vzz. These counts move charge from anions to cations, so they compare only between sites with like neighbours, and to about 0.03 electron. A positive imbalance makes Vzz more positive, but uneven p orbitals, which aren't counted, often outweigh it.", "At Ti1, Ti2, Mn1, Mn2 and Mn3, a coarser mesh of k-points may change the gradient by up to a quarter, or by 0.04 × 10²¹ V/m² where it is small.", "Where the asymmetry is near 1, Vzz's sign and axis say little."]}, "run_times": {"this_property": ["r²SCAN single point with electric field gradients, 2 runs (12 atoms, spin-polarised): 56 s (540 k-points) and 78 s (1,125 k-points) on 16 vCPUs (AMD EPYC).", "r²SCAN single point (12 atoms, 540 k-points, spin-polarised): 59 s on 16 vCPUs (AMD EPYC).", "Together these used 51 vCPU-minutes."]}}